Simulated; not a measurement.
{"formula": "GdCoAl5", "space_group": "P4/mmm", "property": "relaxed structure and formation energy", "method": {"name": "r²SCAN", "program": "dft", "known_error": "On alloys and other crystals with few anions or none in our tests, it missed measured formation enthalpies by 0.05 eV per atom and volumes by 1.5% on average. Its competing phases and elements may have used any of our builds. Put on one zero, their energies agreed within 0.13 meV per atom in nine of ten, but about one magnetic run in fifty ended in another state."}, "notes": ["A learned potential took the relaxation's first steps, and DFT finished it. No distortion of lower symmetry was looked for, except any that an order of spins or orbitals brings, so the crystal may be unstable against one.", "The hull is built from a list of measured and predicted phases of these elements, in the same method. Most of those were relaxed by a learned potential and then loosely by DFT, which in a few left the potential's cell as it was.", "In our tests the cohesive energies of 22 transition metals missed by 0.4 eV per atom on average, and a compound carries its elements' errors in proportion.", "The states at the Fermi level are averaged over about 0.1 eV.", "A label such as Al1 counts that element's sites, in the structure's order.", "Our list of phases has no other structure of this formula, so none was compared.", "r²SCAN puts the magnetic metals Cr, Fe and Co too low in energy beside many of their compounds, so one that has been made can seem unstable, most of all where that element is among its competing phases. In our tests, the formation energies of CoSb, Co₂P, Zr₂Co, HfCo₂, FeGe, FeSi and Cr₃Si lay about 0.1 to 0.2 eV per atom above measured ones, but those of Pt's alloys with Cr or Fe (CrPt₃, FePt, FePt₃ and Fe₃Pt) lay about as far below.", "r²SCAN can choose the wrong magnetic order in a metal."], "values": {"formation_energy_eV_per_atom": -0.438, "energy_above_hull_meV_per_atom": 21, "cohesive_energy_eV_per_atom": 4.25, "band_gap_eV": 0.0, "states_at_fermi_level_per_eV_per_atom": 0.24, "unenhanced_sommerfeld_coefficient_mJ_per_K2_per_mol_of_atoms": 0.58, "density_g_per_cm3": 4.85, "volume_Å3_per_atom": 17.17, "magnetic_order": "antiferromagnetic", "kind_of_order_is_decided_in_this_method": true, "net_moment_μB_per_formula_unit": 0.0, "dimensions_of_bonding": 3, "is_polar": false, "nearest_neighbours_Å": {"Co–Al": 2.46, "Gd–Al": 2.96}, "neighbours": {"Gd": "12 Al (4 at 2.96 and 8 at 3.00 Å)", "Co": "8 Al at 2.46 Å [cube]", "Al1": "4 Gd at 2.96 Å and 8 Al at 3.00 Å [cuboctahedron]", "Al2": "2 Co at 2.46 Å, 7 Al (1 at 2.56, 4 at 2.96 and 2 at 3.00 Å) and 2 Gd at 3.00 Å"}, "shortest_distances_of_other_pairs_Å": {"Gd–Co": 3.43}, "lowest_mixture_of_other_formulas": [{"formula": "Gd2Co3Al14", "space_group": "R-3m", "share_of_atoms": 0.543, "formation_energy_eV_per_atom": -0.426, "structure_is_by_analogy": true}, {"formula": "GdAl2", "space_group": "Fd-3m", "share_of_atoms": 0.257, "formation_energy_eV_per_atom": -0.568, "structure_is_from": "the Materials Project"}, {"formula": "Co2Al5", "space_group": "P6_3/mmc", "share_of_atoms": 0.2, "formation_energy_eV_per_atom": -0.408, "structure_is_from": "the Materials Project"}], "energy_above_that_mixture_meV_per_atom": 21}, "structure": {"cell": {"a": 4.189, "c": 6.851}, "sites": [["Gd", "1a", 0, 0, 0], ["Co", "1b", 0, 0, 0.5], ["Al", "1c", 0.5, 0.5, 0], ["Al", "4i", 0, 0.5, 0.3129]], "relaxed_in": "r²SCAN", "before_relaxation": {"source": "a calculated one from the Alexandria database", "space_group": "P4/mmm", "cell": {"a": 4.207, "c": 6.89}, "sites": [["Gd", "1a", 0, 0, 0], ["Co", "1b", 0, 0, 0.5], ["Al", "1c", 0.5, 0.5, 0], ["Al", "4i", 0, 0.5, 0.3114]]}}, "notes_on_the_results": {"notes": ["The formation energy is relative to ferromagnetic hcp Gd, ferromagnetic fcc Co (lower in r²SCAN than its usual form) and fcc Al.", "The relaxed crystal is itself among the listed phases, one from Alexandria.", "Its electrons could fill whole bands, but these overlap the next by at least 1.99 eV."]}, "run_times": {"relaxation_and_ground_state": ["The learned potential PET-OMat, first guess at the structure, which DFT may not use (7 atoms): 13 s on 4 vCPUs (AMD EPYC).", "r²SCAN single point, 9 runs (spin-polarised): from 11 s (7 atoms, 384 k-points, light settings) to 20 s (14 atoms, 192 k-points, light settings) on 4 vCPUs, summing to 2.2 min.", "r²SCAN single point, 3 runs (14 atoms, spin-polarised): from 7 s (192 k-points, light settings) to 17 s (360 k-points) on 16 vCPUs (AMD EPYC), summing to 38 s.", "r²SCAN relaxation (7 atoms, 300 k-points, spin-polarised, 5 steps): 29 s on 4 vCPUs (Intel Xeon).", "r²SCAN relaxation (14 atoms, 360 k-points, spin-polarised, 3 steps): 22 s on 16 vCPUs (AMD EPYC).", "r²SCAN single point with band energies (14 atoms, 360 k-points, bands at 184 k-points, spin-polarised): 60 s on 4 vCPUs (Intel Xeon 6975P-C).", "Together these used 32 vCPU-minutes."]}}